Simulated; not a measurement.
{"formula": "Ac3AsS5Cl2", "space_group": "Cc", "property": "electric field gradients and quadrupole couplings", "method": {"name": "r²SCAN+rVV10", "program": "dft", "known_error": "In our tests on 74 crystals, 83 quadrupole couplings of various elements lay typically 10% from the measured ones, and within 25% four times in five, though small ones can be far off."}, "notes": ["The gradients are for atoms at rest. Vzz is the tensor's principal value of largest size. A coupling is the size of eQVzz/h, for the isotope's tabulated quadrupole moment Q (Stone, IAEA, INDC(NDS)-0833, 2021). A site's number counts its element's sites in the structure's order.", "The values leave out spin–orbit coupling.", "The remaining notes are on the crystal's structure and ground state.", "The gap in r²SCAN+rVV10 is typically 20 to 30% too narrow, by our tests."], "caution": "Some of these results are doubtful; see the notes after them.", "values": {"sites": {"Ac1": {"Vzz_1e21_V_per_m2": 15.9, "asymmetry": 0.38}, "Ac2": {"Vzz_1e21_V_per_m2": 9.95, "asymmetry": 0.61}, "Ac3": {"Vzz_1e21_V_per_m2": -16.8, "asymmetry": 0.76}, "As": {"Vzz_1e21_V_per_m2": -16.9, "asymmetry": 0.08, "isotope": "75As", "quadrupole_coupling_size_MHz": 127, "highest_NQR_line_MHz": 63.6}, "S1": {"Vzz_1e21_V_per_m2": 16.3, "asymmetry": 0.05, "isotope": "33S", "quadrupole_coupling_size_MHz": 27.4, "highest_NQR_line_MHz": 13.7}, "S2": {"Vzz_1e21_V_per_m2": 1.74, "asymmetry": 0.4, "isotope": "33S", "quadrupole_coupling_size_MHz": 2.92, "highest_NQR_line_MHz": 1.5}, "S3": {"Vzz_1e21_V_per_m2": -1.03, "asymmetry": 0.93, "isotope": "33S", "quadrupole_coupling_size_MHz": 1.72, "highest_NQR_line_MHz": 0.978}, "S4": {"Vzz_1e21_V_per_m2": 16.5, "asymmetry": 0.27, "isotope": "33S", "quadrupole_coupling_size_MHz": 27.7, "highest_NQR_line_MHz": 14.0}, "S5": {"Vzz_1e21_V_per_m2": 16.0, "asymmetry": 0.14, "isotope": "33S", "quadrupole_coupling_size_MHz": 26.8, "highest_NQR_line_MHz": 13.4}, "Cl1": {"Vzz_1e21_V_per_m2": -2.65, "asymmetry": 0.88, "Vzz_axis": "at 64° to its shortest bond (to Ac)", "isotope": "35Cl", "quadrupole_coupling_size_MHz": 5.24, "highest_NQR_line_MHz": 2.94}, "Cl2": {"Vzz_1e21_V_per_m2": 3.45, "asymmetry": 0.88, "Vzz_axis": "at 16° to its shortest bond (to Ac)", "isotope": "35Cl", "quadrupole_coupling_size_MHz": 6.83, "highest_NQR_line_MHz": 3.83}}}, "structure": {"cell": {"a": 22.775, "b": 7.232, "c": 7.334, "beta": 99.18}, "sites": [["Ac", "4a", 0, 0.204, 0], ["Ac", "4a", 0.1525, 0.2115, 0.6493], ["Ac", "4a", 0.299, 0.213, 0.1441], ["As", "4a", 0.4522, 0.1916, 0.953], ["S", "4a", 0.0285, 0.4187, 0.6632], ["S", "4a", 0.0728, 0.0541, 0.3284], ["S", "4a", 0.229, 0.0508, 0.4006], ["S", "4a", 0.387, 0.0408, 0.4771], ["S", "4a", 0.4178, 0.414, 0.129], ["Cl", "4a", 0.1581, 0.3828, 0.0268], ["Cl", "4a", 0.2821, 0.3958, 0.7697]], "relaxed_in": "r²SCAN+rVV10", "starting_structure": "a guess, made by putting other elements into another crystal's structure, and relaxing or resizing it with learned potentials"}, "ground_state": {"method": "r²SCAN+rVV10", "program": "dft", "energy_above_hull_meV_per_atom": 0, "magnetic_order": "none"}, "notes_on_the_results": {"notes": ["By Löwdin's projections, Cl1's p orbital along the axis of Vzz holds 1.84 electrons, and the two across it 1.78 each on average; Cl2's p orbital along the axis of Vzz holds 1.75 electrons, and the two across it 1.83 each on average. These counts move charge from anions to cations, so they compare only between sites with like neighbours, and to about 0.03 electron. In our tests an imbalance of under 0.2 electron followed the gradient poorly.", "We haven't compared a gradient at Ac1, Ac2 and Ac3 with measurement, so the known error doesn't cover it.", "Where the asymmetry is near 1, Vzz's sign and axis say little."]}, "run_times": {"this_property": ["r²SCAN+rVV10 single point with electric field gradients (22 atoms, 75 k-points): 78 s on 16 vCPUs (Intel Xeon).", "r²SCAN+rVV10 single point (22 atoms, 75 k-points): 77 s on 16 vCPUs (Intel Xeon).", "Together these used 41 vCPU-minutes."]}}